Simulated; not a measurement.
{"formula": "KNa2TiCl6", "space_group": "P1", "property": "effective masses", "method": {"name": "r²SCAN+U+rVV10 without spin–orbit coupling or phonons, as the bare bands' conductivity masses, averaged over each edge's carriers at 300 K", "program": "The DFT code and BoltzTraP2 26.3.1"}, "notes": ["A carrier's mass is the harmonic mean over directions.", "The distance to the next band is the least at one k-point, among the states within 0.1 eV of the edge.", "A density-of-states mass is that of one band with both spins which would hold as many carriers.", "The moments are held in their order, which a real crystal may have lost at 300 K. Another order, even of nearly the same energy, can halve or double a heavy mass.", "Values are capped at 50 mₑ. A heavier mass is only rough, and the interpolation's noise can make it far too light.", "These masses can depend strongly on the U, and with the same U two codes differed by a quarter in one of our tests. Real carriers in such a crystal may hop as small polarons, which are left out.", "Coordinates of k are in the reciprocal axes of the conventional cell.", "The remaining notes are on the crystal's structure and ground state.", "In our tests on five chlorides and bromides, the gap in r²SCAN with a U was up to 1.5 eV too narrow.", "r²SCAN+U+rVV10 can choose the wrong magnetic order, or give one to a crystal that really has none.", "A U can give moments to a compound with one d electron that really has none, as it does the metal SrVO₃, and VO₂, whose ions really pair.", "With a U, an order of the d orbitals can distort a crystal far more than it really does."], "caution": "Some of these results are doubtful; see the notes after them.", "structure": {"cell": {"a": 6.842, "b": 6.883, "c": 7.388, "alpha": 90.4, "beta": 117.41, "gamma": 119.49}, "sites": [["K", "1a", 0, 0, 0], ["Na", "1a", 0.5809, 0.2911, 0.8691], ["Na", "1a", 0.6161, 0.812, 0.42], ["Ti", "1a", 0.9723, 0.4858, 0.4523], ["Cl", "1a", 0.1062, 0.2599, 0.6708], ["Cl", "1a", 0.1061, 0.4404, 0.21], ["Cl", "1a", 0.4168, 0.8552, 0.6673], ["Cl", "1a", 0.5471, 0.1116, 0.2083], ["Cl", "1a", 0.7772, 0.6671, 0.2102], ["Cl", "1a", 0.8196, 0.5654, 0.6683]], "relaxed_in": "r²SCAN+U+rVV10 (U = 1.4 eV on Ti)", "starting_structure": "a calculated one from the Alexandria database"}, "values": {"electron_mass_mₑ": 25, "electron_masses_by_direction_mₑ": {"at 5° from [11−1]": 15, "at 11° from [111]": 22, "at 21° from [1−11]": "over 50"}, "electron_density_of_states_mass_mₑ": 9.8, "effective_density_of_conduction_states_at_300_K_per_cm3": 7.7e+20, "conduction_bottom_at": "Γ", "distance_to_the_next_conduction_band_of_its_spin_eV": 0.02, "distance_to_the_conduction_bottom_of_the_other_spin_eV": 0.64, "hole_mass_mₑ": 14, "hole_masses_by_direction_mₑ": {"at 14° from [110]": 8.7, "at 14° from [1−11]": 13, "at 6° from [011]": "over 50"}, "hole_density_of_states_mass_mₑ": 6.7, "effective_density_of_valence_states_at_300_K_per_cm3": 4.3e+20, "valence_top_at": "zone-boundary point k = (0.5, −0.5, 0)", "distance_to_the_next_valence_band_of_its_spin_eV": 1.67, "distance_to_the_valence_top_of_the_other_spin_eV": 1.75}, "ground_state": {"method": "r²SCAN+U+rVV10", "program": "dft", "energy_above_hull_meV_per_atom": 32, "magnetic_order": "ferromagnetic", "kind_of_order_is_decided_in_this_method": false}, "notes_on_the_results": {"notes": ["The conduction band comes within 0.02 eV of its bottom at the zone-boundary point k = (0.5, −0.5, 0) too.", "Electrons, whose edge lies at Γ: 15.3 mₑ at 5° from [11−1], 22.1 at 11° from [111] and 89 at 21° from [1−11], with a harmonic mean of 24.6. Their band comes within 0.02 eV of that edge at the zone-boundary point k = (0.5, −0.5, 0), where the gap counts as direct. Their density-of-states mass, that of one band with both spins which would hold as many carriers as all their valleys do, is 9.82 mₑ. At the edge's own wavevector, the next band of its spin lies 0.09 eV higher. Among the states within 0.1 eV of the edge, that vertical distance falls to about 0.02 eV. The other spin's edge lies about 0.64 eV higher.", "Holes, whose edge lies at the zone-boundary point k = (0.5, −0.5, 0): 8.71 mₑ at 14° from [110], 13.1 at 14° from [1−11] and 60 at 6° from [011], with a harmonic mean of 14.4. Their density-of-states mass, that of one band with both spins which would hold as many carriers as all their valleys do, is 6.66 mₑ. At the edge's own wavevector, the next band of its spin lies 1.80 eV lower. Among the states within 0.1 eV of the edge, that vertical distance falls to about 1.67 eV. The other spin's edge lies about 1.75 eV lower.", "HSE06 puts the conduction bottom at zone-boundary point k = (0.5, 0, 0), so the electrons' masses may differ from these.", "HSE06 puts the valence top at zone-boundary point k = (0.5, 0, 0), so the holes' masses may differ from these.", "The remaining notes are on the crystal's structure and ground state.", "The crystal's relaxation began in space group R3 with 10 atoms in the primitive cell, and didn't keep that symmetry.", "The magnetic order is undecided, since the lowest states are too close to rank with confidence.", "The gap depends on the order: in r²SCAN+U+rVV10 and on the same k-points, another state, with opposed spins and no net moment, has a gap that is 0.08 eV wider."], "on_the_method": {"known_error": "We have no test on magnets or on bands as narrow as its electrons' and holes', whose masses depend strongly on the functional and the U, and whose real carriers often hop as small polarons."}}, "run_times": {"this_property": ["r²SCAN+U+rVV10 single point with band energies, 4 runs (10 atoms, 180 k-points, spin-polarised): from 31 s (bands at 136 k-points) to 79 s (bands at 320 k-points) on 16 vCPUs (Intel Xeon), summing to 3.5 min.", "BoltzTraP2, band interpolation and Boltzmann transport (10 atoms, 3 bands, 212 irreducible k-points): 5 s on 4 vCPUs (Intel Xeon).", "Together these used 56 vCPU-minutes."]}}